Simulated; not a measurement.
{"formula": "Ca3Al11", "space_group": "Immm", "property": "orbital make-up of the electronic states", "method": {"name": "r²SCAN, with Löwdin's projections of the states", "program": "our DFT code", "known_error": "In our tests on 61 crystals, our DFT code and VASP agreed within 0.05 eV on a centre and 1 point on a share nine times in ten, but another choice of orbitals often changes a share by 10 to 60% of itself, and typically moves a centre by 0.1 eV, or by 0.3 for an early metal's d and 0.7 for a metal's p."}, "notes": ["Our DFT code projects the states on free atoms' orbitals, made orthogonal by Löwdin's method, and our own script averages over energy, so counts and shares are approximate.", "A shell's centre is the mean energy of the middle 80% of its filled states, over all its element's atoms, and its marks are the means around their 10% and 90% points. Its count includes its share of the bonds, so a formally empty shell has one too.", "Energies are from the Fermi level, and states are counted down to −17 eV. A shell may have gaps between its marks, so its centre is a mean and needn't be a level. Weight in a distant band can pull a mark far out, and the centre too.", "Densities of states are of both spins, and are converged to about 5%, except beside narrow peaks and in dips. Those at the Fermi level are averaged over about 0.1 eV, so beside a steep edge they take in its tail.", "The rest of the states lies in shells that aren't named, such as most elements' outer s, or in no orbital, as between the atoms. Most metals' empty p shells aren't projected on, so their neighbours' counts and shares take in part of that weight.", "The empty d shell of Ca is projected on for the shares, and not for the counts.", "The d shell of Ca is wide enough to take in part of the neighbours' states, so its weight at the Fermi level can be too high."], "values": {"filled_shells": {"Al 3p": {"electrons_per_atom": 2.4, "centre_eV": -3.29, "lower_mark_eV": -7.2, "upper_mark_eV": -0.8}}, "states_at_the_fermi_level_per_eV_per_atom": 0.35, "mean_states_per_eV_per_atom_in_ranges_from_the_fermi_level": {"−1.5 to 0 eV": 0.36, "−0.3 to 0 eV": 0.34, "0 to 0.3 eV": 0.36, "0 to 1.5 eV": 0.42}, "shares_at_the_fermi_level_percent": {"Al 3p": 56, "Ca 3d": 21, "the rest": 24}, "states_at_the_fermi_level_per_eV_per_atom_of_its_element": {"Ca 3d": 0.34, "Al 3p": 0.25}}, "structure": {"cell": {"a": 4.384, "b": 10.06, "c": 12.833}, "sites": [["Ca", "2a", 0, 0, 0], ["Ca", "4i", 0, 0, 0.308], ["Al", "2d", 0.5, 0, 0.5], ["Al", "4h", 0, 0.2002, 0.5], ["Al", "8l", 0, 0.2784, 0.1405], ["Al", "8l", 0, 0.3697, 0.341]], "relaxed_in": "r²SCAN", "starting_structure": "a calculated one from the Alexandria database"}, "ground_state": {"method": "r²SCAN", "program": "our DFT code", "energy_above_hull_meV_per_atom": 14, "magnetic_order": "none"}, "notes_on_the_results": {"notes": ["Within 1.5 eV of the Fermi level the density of states, per eV and atom and averaged over about 0.1 eV, is highest (0.57) at +1.40 eV. Within 1.5 eV of the Fermi level it is lowest (0.32) at −0.40 eV."]}, "run_times": {"this_property": ["Our DFT code, r²SCAN single point with density of states, 2 runs (14 atoms, 9×9×9 k-mesh, 16×16×16 k-mesh for the density of states): 55 to 68 s each on 16 vCPUs (AMD EPYC).", "Of these, the runs added for the analysis of the shells (methods run: r²SCAN) used 18 vCPU-minutes.", "Of these, the runs added for the analysis of the Fermi level (methods run: r²SCAN) used 15 vCPU-minutes.", "A calculation may also rest on runs that weren't added for it."]}}